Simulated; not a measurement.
{"formula": "TlAsSe2", "space_group": "P2_1/c", "property": "relaxed structure and ground state", "method": {"name": "optB86b-vdW", "program": "VASP 6.6.1", "in_general": "The crystal is relaxed with density functional theory in VASP, a plane-wave PAW code, using optB86b-vdW, a nonlocal van der Waals functional, with spin. DFT starts from a learned potential's guess (PET-MAD or PET-OMat) where that lies near the starting structure, and from the starting structure too where the guess goes far. A few collinear magnetic orders are tried wherever a moment survives, and the relaxation keeps the starting symmetry unless such an order lowers it. All this is at 0 K, for perfectly ordered crystals, without zero-point energy, spin–orbit coupling or a Hubbard U. VASP gives the energies, forces and stresses, and our own optimiser moves the atoms and the cell, with the stress corrected for the finite cutoff.", "caveats": ["Spin–orbit coupling, which is left out, may narrow or close this gap. In our tests on 202 insulators with thallium, pooled over methods from PBE and r²SCAN to hybrids and G₀W₀, it took 0.15 eV off the gap in the median, and up to 1.0."]}, "structure": {"cell": {"a": 6.265, "b": 23.706, "c": 12.419, "beta": 107.91}, "sites": [["Tl", "4e", 0.0461, 0.1791, 0.2728], ["Tl", "4e", 0.1322, 0.5668, 0.6089], ["Tl", "4e", 0.1495, 0.075, 0.6157], ["Tl", "4e", 0.323, 0.1755, 0.996], ["As", "4e", 0.2243, 0.7032, 0.0035], ["As", "4e", 0.3857, 0.6896, 0.7452], ["As", "4e", 0.4125, 0.5536, 0.3639], ["As", "4e", 0.4186, 0.056, 0.3924], ["Se", "4e", 0.0128, 0.6867, 0.7682], ["Se", "4e", 0.1611, 0.6972, 0.489], ["Se", "4e", 0.2103, 0.0631, 0.1596], ["Se", "4e", 0.2242, 0.5639, 0.151], ["Se", "4e", 0.3527, 0.0458, 0.8745], ["Se", "4e", 0.3486, 0.5445, 0.8863], ["Se", "4e", 0.4174, 0.1904, 0.541], ["Se", "4e", 0.452, 0.7106, 0.2254]], "relaxed_in": "optB86b-vdW", "starting_structure": "a measured one from the Crystallography Open Database", "before_relaxation": {"space_group": "P2_1/c", "cell": {"a": 6.243, "b": 23.633, "c": 12.356, "beta": 106.66}, "sites": [["Tl", "4e", 0.0498, 0.1782, 0.2779], ["Tl", "4e", 0.1452, 0.5642, 0.6038], ["Tl", "4e", 0.152, 0.0743, 0.6166], ["Tl", "4e", 0.3366, 0.1716, 0.9951], ["As", "4e", 0.2152, 0.7027, 0.0051], ["As", "4e", 0.3765, 0.6894, 0.7474], ["As", "4e", 0.4101, 0.554, 0.3598], ["As", "4e", 0.4202, 0.0562, 0.3914], ["Se", "4e", 0.0105, 0.6903, 0.7627], ["Se", "4e", 0.1473, 0.6957, 0.4812], ["Se", "4e", 0.2256, 0.065, 0.1639], ["Se", "4e", 0.2292, 0.5674, 0.1479], ["Se", "4e", 0.3398, 0.0442, 0.8714], ["Se", "4e", 0.345, 0.5416, 0.885], ["Se", "4e", 0.4364, 0.1938, 0.5487], ["Se", "4e", 0.4432, 0.7148, 0.2196]]}}, "values": {"volume_Å3_per_atom": 27.42, "density_g_per_cm3": 6.62, "formation_energy_eV_per_atom": -0.231, "band_gap_eV": 0.85, "least_direct_gap_eV": 0.91, "magnetic_order": "none"}, "measured": ["Measured at an unlisted temperature: a = 6.243 Å, b = 23.633 Å, c = 12.356 Å and β = 106.66° (Wacker and Kutoglu, Zeitschrift für Kristallographie - New Crystal Structures, 2003; COD 8100311). The relaxed volume is 0.5% larger. In the measured cell, the relaxed fractional coordinates put every atom within 0.16 Å of its measured place. One As atom's 3 nearest Se in the measured crystal lie at a mean of 2.38 Å, and in the relaxed one the same atoms lie at a mean of 2.48 Å. Either the calculation or the measurement may be at fault, since published coordinates are often much less sure than the cell."], "notes_on_the_results": {"notes": ["Relaxed TlAsSe₂: space group P2_1/c, 64 atoms in the primitive cell, 27.42 Å³ per atom, 6.62 g/cm³", "Neighbours: Tl1 and Tl3 have 7 Se at 3.14 to 3.49 Å. Tl2 and Tl4 have 7 Se at 3.14 to 3.67 Å, 1 As at 3.49 to 3.51 Å and 1 Tl at 3.77 Å [2 more As at 3.97 to 4.04 Å]. As1 and As4 have 4 Se at 2.39 to 2.84 Å. As2 and As3 have 3 Se at 2.40 to 2.56 Å and 1 Tl at 3.49 to 3.51 Å. Se1 and Se3 have 2 As (1 at 2.44 to 2.48 and 1 at 2.79 to 2.84 Å) (87 to 88° apart) and 4 Tl at 3.15 to 3.67 Å. Se2 and Se5 have 1 As at 2.39 to 2.40 Å and 4 Tl at 3.14 to 3.46 Å. Se4, Se6, Se7 and Se8 have 2 As at 2.42 to 2.70 Å (92 to 97° apart) and 3 Tl at 3.20 to 3.49 Å.", "DFT ends in this structure both from the starting structure and from a learned potential's guess.", "Formation energy: −0.231 eV per atom, from hcp Tl (space group P6_3/mmc), grey As (space group R-3m) and trigonal Se (space group P3_121).", "Magnetism: no moments survive from a start with parallel spins.", "Band gap (optB86b-vdW): 0.85 eV, indirect, from a point near k = (0.44, 0.01, −0.32) to the zone-boundary point k = (0.5, 0, 0). At their nearest, the two edges' k-points lie 0.20 Å⁻¹ apart. The least direct gap is 0.91 eV, at the zone-boundary point k = (0.5, 0, 0). Spin–orbit coupling, which is left out, may narrow or close this gap. In our tests on 202 insulators with thallium, pooled over methods from PBE and r²SCAN to hybrids and G₀W₀, it took 0.15 eV off the gap in the median, and up to 1.0. Here k is in the reciprocal axes of the conventional cell."]}, "run_times": {"this_calculation": ["The learned potential PET-MAD, first guess at the structure, which DFT may not use (64 atoms): 17 s on 4 vCPUs (Intel Xeon).", "VASP, optB86b-vdW single point, 2 runs (64 atoms, 6 k-points, spin-polarised, light settings): 15 to 16 min each on 32 vCPUs (AMD EPYC).", "The learned potential PET-OMat, finite-difference Hessian to precondition DFT's relaxation, 4 runs (64 atoms): 23 to 28 s each on 4 vCPUs (AMD EPYC), summing to 99 s.", "VASP, optB86b-vdW relaxation, 4 runs (64 atoms): from 34 min (6 k-points, 4 steps) to 1.7 h (6 k-points, 7 steps) on 32 vCPUs, summing to 4.8 h.", "VASP, optB86b-vdW single point with band energies (64 atoms, 12 k-points, bands at 106 k-points): 2.5 h on 32 vCPUs (AMD EPYC).", "Together these used 248 vCPU-hours."]}}